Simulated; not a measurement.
{"formula": "Zr2PdZn16", "space_group": "R3m", "property": "orbital make-up of the electronic states", "method": {"name": "r²SCAN, with Löwdin's projections of the states", "program": "our DFT code", "known_error": "In our tests on 61 crystals, our DFT code and VASP agreed within 0.05 eV on a centre and 1 point on a share nine times in ten, but another choice of orbitals often changes a share by 10 to 60% of itself, and typically moves a centre by 0.1 eV, or by 0.3 for an early metal's d and 0.7 for a metal's p."}, "notes": ["Our DFT code projects the states on free atoms' orbitals, made orthogonal by Löwdin's method, and our own script averages over energy, so counts and shares are approximate.", "A shell's centre is the mean energy of the middle 80% of its filled states, over all its element's atoms, and its marks are the means around their 10% and 90% points. Its count includes its share of the bonds, so a formally empty shell has one too.", "In our tests against measurement (in arXiv:1505.05245 and arXiv:2007.11150), r²SCAN put the d states of Zn and Cd 1.6 to 3.2 eV too high.", "Energies are from the Fermi level, and states are counted down to −12 eV, or −17 for Zr 4d and Zn 3d. A shell may have gaps between its marks, so its centre is a mean and needn't be a level. Weight in a distant band can pull a mark far out, and the centre too.", "Densities of states are of both spins, and are converged to about 5%, except beside narrow peaks and in dips. Those at the Fermi level are averaged over about 0.1 eV, so beside a steep edge they take in its tail."], "caution": "Some of these results are doubtful; see the notes after them.", "structure": {"cell": {"a": 8.7, "c": 12.776}, "sites": [["Zr", "3a", 0, 0, 0], ["Zr", "3a", 0, 0, 0.3276], ["Pd", "3a", 0, 0, 0.5648], ["Zn", "3a", 0, 0, 0.7689], ["Zn", "9b", 0.163, 0.837, 0.1467], ["Zn", "9b", 0.1657, 0.8343, 0.4961], ["Zn", "9b", 0.1736, 0.8264, 0.8457], ["Zn", "18c", 0.0358, 0.3689, 0.3289]], "relaxed_in": "r²SCAN", "starting_structure": "a calculated one from the Alexandria database"}, "values": {"filled_shells": {"Zr 4d": {"electrons_per_atom": 3.8, "centre_eV": -1.83, "lower_mark_eV": -5.8, "upper_mark_eV": -0.3}, "Pd 4d": {"electrons_per_atom": 9.5, "centre_eV": -3.28, "lower_mark_eV": -5.3, "upper_mark_eV": -2.0}, "Zn 3d": {"electrons_per_atom": 10.0, "centre_eV": -7.83, "lower_mark_eV": -8.6, "upper_mark_eV": -7.2}}, "states_at_the_fermi_level_per_eV_per_atom": 0.29, "mean_states_per_eV_per_atom_in_ranges_from_the_fermi_level": {"−1.5 to 0 eV": 0.36, "−0.3 to 0 eV": 0.29, "0 to 0.3 eV": 0.24, "0 to 1.5 eV": 0.27}, "shares_at_the_fermi_level_percent": {"Zr 4d": 42, "Pd 4d": 3, "Zn 3d": 2, "the rest": 52}, "states_at_the_fermi_level_per_eV_per_atom_of_its_element": {"Zr 4d": 1.16, "Pd 4d": 0.17, "Zn 3d": 0.007}}, "ground_state": {"method": "r²SCAN", "program": "our DFT code", "energy_above_hull_meV_per_atom": 8, "magnetic_order": "none"}, "notes_on_the_results": {"notes": ["Within 1.5 eV of the Fermi level the density of states, per eV and atom and averaged over about 0.1 eV, is highest (0.43) at −1.20 eV. Within 1.5 eV of the Fermi level it is lowest (0.22) at +0.55 eV.", "The rest of the states lies in shells that aren't named, such as most elements' outer s, or in no orbital, as between the atoms. At the Fermi level it is so large that the named shells are a poor description. Most metals' empty p shells aren't projected on, so their neighbours' counts and shares take in part of that weight."]}, "run_times": {"this_property": ["Our DFT code, r²SCAN single point with density of states (19 atoms, 6×6×6 k-mesh, 10×10×10 k-mesh for the density of states): 64 s on 16 vCPUs (AMD EPYC)."]}}